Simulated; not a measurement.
{"formula": "NaPb2ICl4", "space_group": "C2/m", "property": "band gap", "method": {"name": "HSE06, without phonons or spin–orbit coupling, but for the values that name the coupling", "program": "dft", "known_error": "In our tests on ten halides of Tl or Pb, HSE06 without spin–orbit coupling missed the measured gap by 0.3 eV on average, either way."}, "notes": ["The change that spin–orbit coupling makes to the gap is from HSE06 made self-consistent with it.", "In our tests on five halides of Tl or Pb, HSE06's gap with the coupling was 0.4 to 1.0 eV narrower than the measured one.", "Coordinates of k are in the reciprocal axes of the conventional cell."], "caution": "The crystal's structure or ground state is in some doubt; see the notes after the results.", "structure": {"cell": {"a": 13.368, "b": 4.175, "c": 8.448, "beta": 110.68}, "sites": [["Na", "2a", 0, 0, 0], ["Pb", "4i", 0.1932, 0, 0.718], ["I", "2d", 0, 0.5, 0.5], ["Cl", "4i", 0.1728, 0, 0.3222], ["Cl", "4i", 0.3671, 0, 0.0459]], "relaxed_in": "r²SCAN+rVV10", "starting_structure": "a calculated one from the Alexandria database"}, "values": {"band_gap_eV": 3.56, "gap_type": "direct", "valence_top_at": "zone-boundary point k = (0, 0, 0.5)", "conduction_bottom_at": "zone-boundary point k = (0, 0, 0.5)", "least_direct_gap_eV": 3.56, "band_gap_with_spin_orbit_eV": 2.71, "gap_type_with_spin_orbit": "indirect", "least_direct_gap_with_spin_orbit_eV": 2.83}, "ground_state": {"method": "r²SCAN+rVV10", "program": "dft", "energy_above_hull_meV_per_atom": 34, "band_gap_eV": 3.06, "band_gap_with_spin_orbit_eV": 2.25, "magnetic_order": "none"}, "notes_on_the_results": {"notes": ["The remaining notes are on the crystal's structure and ground state.", "The crystal's relaxation moved far from the starting structure."]}, "run_times": {"this_property": ["HSE06 single point with band energies, 2 runs (8 atoms): 8 s (20 k-points, bands at 2 k-points) and 21 s (30 k-points, bands at 7 k-points) on 16 vCPUs (Intel Xeon).", "HSE06+SOC single point with band energies (8 atoms, 20 k-points, bands at 2 k-points): 65 s on 16 vCPUs (Intel Xeon).", "Together these used 25 vCPU-minutes."]}}